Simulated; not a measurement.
{"formula": "Ag2MgO4", "space_group": "I4_1/a", "property": "spin–orbit splittings at the band edges", "method": {"name": "r²SCAN with spin–orbit coupling", "program": "dft", "known_error": "In our tests on 11 semiconductors with no atom heavier than tellurium, r²SCAN's split-off energies were typically 5% under the measured ones (in Carrier and Wei, arXiv:cond-mat/0403409), while its gaps are usually too narrow, and its spin splittings have had only one test against measurement (Sakano et al., arXiv:1205.3005)."}, "notes": ["The bands, and so the gap, were made self-consistent with spin–orbit coupling, with no atom moved.", "The crystal has an inversion, which with time reversal keeps every level twofold, so no band's spins are split.", "The remaining notes are on the crystal's structure and ground state.", "In our tests on oxides and fluorides of Cu or Ag that is beyond divalent, the gap in r²SCAN was typically 45 to 65% narrower than HSE06's, which may itself be too wide."], "values": {"r²SCAN_gap_without_the_coupling_eV": 1.36, "r²SCAN_gap_with_the_coupling_eV": 1.34, "valence_top_at": "Γ", "conduction_bottom_at": "Γ", "valence_spin_splitting_meV": 0, "valence_spin_splitting_coefficient_α_eV_Å": 0, "conduction_spin_splitting_meV": 0, "conduction_spin_splitting_coefficient_α_eV_Å": 0}, "structure": {"origin_choice": 2, "cell": {"a": 5.626, "c": 10.077}, "sites": [["Ag", "8c", 0, 0, 0], ["Mg", "4b", 0, 0.25, 0.625], ["O", "16f", 0.1757, 0.0654, 0.8303]], "relaxed_in": "r²SCAN", "starting_structure": "a calculated one from the Alexandria database"}, "ground_state": {"method": "r²SCAN", "program": "dft", "energy_above_hull_meV_per_atom": 88, "magnetic_order": "none"}, "notes_on_the_results": {"notes": ["Without the coupling, neither edge is a threefold level that lies clear of the other bands, so no split-off energy is given."]}, "run_times": {"this_property": ["r²SCAN+SOC single point with band energies (14 atoms, 4×4×4 k-mesh, with a search for the band edges over many further k-points): 7 s on 16 vCPUs (AMD EPYC)."]}}